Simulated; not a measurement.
{"formula": "LuCo3B2", "space_group": "P6/mmm", "property": "magnetic ordering temperature, exchange couplings and magnons", "method": {"name": "r²SCAN linear response, with a classical Monte Carlo", "program": "The DFT code and UppASD 6.0.2"}, "notes": ["The spins are turned slightly, with all the electrons free to relax, and the energy is mapped on E = −Σ J e·e over pairs of unit vectors, so a positive J favours parallel spins.", "The model leaves out anisotropy, which can hold a collinear order against a small gain.", "The Curie–Weiss temperature is much rougher than an ordering temperature, and can have the wrong sign where couplings compete.", "A coupling's neighbours are the number of such pairs that an atom of its first site has, on average.", "The remaining notes are on the crystal's structure and ground state.", "r²SCAN puts the magnetic metals Cr, Fe and Co too low in energy beside many of their compounds, so one that has been made can seem unstable, most of all where that element is among its competing phases.", "r²SCAN can give a metal moments that are too large, or that the real one lacks, and can choose the wrong order."], "caution": "Some of these results are doubtful; see the notes after them.", "structure": {"cell": {"a": 4.972, "c": 2.929}, "sites": [["Lu", "1a", 0, 0, 0], ["Co", "3g", 0.5, 0, 0.5], ["B", "2c", "1/3", "2/3", 0]], "relaxed_in": "r²SCAN", "starting_structure": "a measured one from the Crystallography Open Database"}, "values": {"curie_temperature_K": null, "mean_field_temperature_K": null, "curie_weiss_temperature_K": 77, "model_keeps_the_order": false, "magnon_bandwidth_meV": null, "mean_spins_with_what_they_induce_μB": {"Co": 0.38}, "chief_couplings": [{"pair": "Co–Co", "distance_Å": 2.49, "neighbours": 4, "spins": "67% opposed", "J_meV": -3.9}, {"pair": "Co–Co", "distance_Å": 2.93, "neighbours": 2, "spins": "parallel", "J_meV": 19.7}, {"pair": "Co–Co", "distance_Å": 3.84, "neighbours": 5.33, "spins": "opposed", "J_meV": -1.2}, {"pair": "Co–Co", "distance_Å": 3.84, "neighbours": 2.67, "spins": "parallel", "J_meV": -0.7}, {"pair": "Co–Co", "distance_Å": 4.31, "neighbours": 4, "spins": "67% opposed", "J_meV": -0.6}, {"pair": "Co–Co", "distance_Å": 4.97, "neighbours": 1.33, "spins": "parallel", "J_meV": -2.5}, {"pair": "Co–Co", "distance_Å": 4.97, "neighbours": 2.67, "spins": "parallel", "J_meV": -1.6}, {"pair": "Co–Co", "distance_Å": 4.97, "neighbours": 2, "spins": "parallel", "J_meV": 0.0}, {"pair": "Co–Co", "distance_Å": 5.86, "neighbours": 2, "spins": "parallel", "J_meV": 6.3}]}, "ground_state": {"method": "r²SCAN", "program": "dft", "energy_above_hull_meV_per_atom": 7, "magnetic_order": "ferrimagnetic", "kind_of_order_is_decided_in_this_method": false}, "notes_on_the_results": {"notes": ["In this calculation it is a metal.", "All of one atom's couplings add up to: Co +52.7 meV. In such a sum each counts as positive where it favours this order. The model fades them out between 12 and 24 Å, and each sum is of the faded ones, though the chief couplings are given whole. Pairs that the crystal's symmetry relates have different couplings in this order, which no Heisenberg model on a rigid lattice would give. The couplings are therefore averaged, and then add up to: Co +50.8 meV. In the model, parallel spins lie 16 meV per spin above this order, with the structure held.", "Cooled in UppASD, the model ends in a spiral or canted state, 7.0 meV per spin below this order. That gain is 21.7% of the cooled state's energy. In that state the Co–Co pairs at 2.49 Å that are parallel in this order have a mean cosine of −0.50, and the Co–Co pairs at 4.97 Å that are parallel in this order have a mean cosine of −0.33. That is for the averaged couplings. With those that were calculated, a small turn lowers this order's energy markedly, so a canted state or another order may lie lower.", "In a classical Monte Carlo (UppASD) the cooled state orders at 113 K, against 251 K in mean field. Since that state isn't the collinear order that was calculated, neither of its temperatures is given as a value. Couplings from small turns may not hold so far from the calculated order, so they suggest only that turning some spins would lower it. Moments this small change their size as they turn, which the model leaves out, so the temperatures may be wrong by a factor of two or more. In a ferrimagnet the Curie–Weiss temperature describes only the susceptibility far above the transition, and says little about the transition itself.", "The response is on a k-mesh of 1,700 points, with a smearing of 0.1 eV.", "A metal's distant couplings converge slowly. In our test on 142 metals of up to 16 atoms, by the force theorem, a k-mesh 1.5 times as fine, with the couplings faded out by 36 Å, changed the mean-field temperature by a median 1%. It changed those stiffnesses and magnon speeds that we would give as values by a median 3%, and one in ten by over 14%, and it reversed the order's stability against small turns in 9 of the metals."]}, "run_times": {"this_property": ["r²SCAN single point (6 atoms, 224 k-points, spin-polarised, light settings): 7 s on 4 vCPUs (AMD EPYC).", "r²SCAN single point with exchange couplings (6 atoms, 1,700 k-points, spin-polarised): 10 min on 8 vCPUs (Intel Xeon).", "UppASD, classical Heisenberg Monte Carlo temperature scan with the model's ground state (3 spins and 4,176 couplings per cell, supercells of some thousands of spins): 11 min on 4 vCPUs (AMD EPYC).", "Together these used 2.1 vCPU-hours."]}}